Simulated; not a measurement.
{"material": "amorphous SiO₂/largely crystalline HfO₂ with an oxide layer of 50% Pb and 50% Ti", "family": "dipole layers between amorphous silica and largely crystalline hafnia", "design": {"dopant": "Ti", "codopant": "Pb", "share": 50}, "added_cations_1e14_per_cm2": {"Pb": 3.63, "Ti": 3.63}, "method": "Learned potentials made this structure. NEP89 quenched the two films, and PET-MAD relaxed them, and then, with every mass set to 25 u, melted the middle of the stack at 5000 K, held it at 3200 K for 4.5 ps, cooled it to 1400 K in 9 ps and then to 100 K, and relaxed it. r²SCAN at 500 eV (PAW, Γ point, dipole correction) then relaxed it for up to 12 steps, towards 0.12 eV/Å. Atoms tagged 0 stayed where the potentials put them, and those tagged 2 moved as one body. The undoped stacks' and crystalline oxides' values were calculated beforehand in the DFT code, with the same PAW files. A threshold shift is the vacuum step of a blank, which is the same stack with a layer of HfO₂, less this stack's.", "check_against_measurements": "This method missed its check: for six elements, differences between mean shifts were 0.32 V off, where 0.25 was allowed and predicting no change gives 0.44. That supports a large change's direction, and not its size. The other quantities are unchecked. No measured shift was compared for Pb. Measured with Ti alone, in other stacks: about +0.25 V for 1 nm of its oxide (Maeng et al., Applied Physics Letters 96, 082905, 2010).", "limits": "There is no silicon channel, gate metal or fixed charge, and the layer was put at the interface by hand. The potentials have no explicit long-range electrostatics. PET-MAD's energies favour large dipoles more than r²SCAN's do, so it probably exaggerates differences between layers. The slab's free faces can set its gap. The melt's height is fixed by an assumed volume for each oxide, which the added thickness mostly repeats.", "note": "This is one small glass. Its step scatters from glass to glass by 0.6 to 1.2 V, depending on the layer, so only the mean of many is a prediction. A state's shares are as the DFT code divides it among the atoms, and another division would give other shares.", "zero_of_the_shifts": "The blank only adds HfO₂ to HfO₂, which should shift nothing, yet its vacuum step lies 0.26 ± 0.05 V from that of the stack with no layer, for an unknown cause. So the zero of these shifts is unsure by about that much, and those from the blank were mostly more negative than the measured ones.", "threshold_shift_of_all_cells_V": {"mean": -0.456, "standard_error": 0.061, "cells": 127, "mean_from_the_stack_with_no_layer": -0.196}, "r2SCAN": {"vacuum_step_hafnia_less_silica_eV": -1.757, "slab_gap_eV": 3.081, "highest_filled_state_shares": {"O": 0.74, "Si": 0.03, "Hf": 0.0, "Pb": 0.21, "Ti": 0.02}, "lowest_empty_state_shares": {"O": 0.21, "Si": 0.01, "Hf": 0.03, "Pb": 0.09, "Ti": 0.66}, "threshold_shift_V": 0.13, "largest_force_left_eV_per_angstrom": 0.112, "dopants": {"Pb": {"effective_coordination_number": 3.59, "oxygen_bond_angstrom": 2.38, "share_of_its_oxygens_on_Si": 0.54, "share_of_its_oxygens_on_Hf": 0.23}, "Ti": {"effective_coordination_number": 4.01, "oxygen_bond_angstrom": 1.849, "share_of_its_oxygens_on_Si": 0.31, "share_of_its_oxygens_on_Hf": 0.5}}, "Si_O_Si_bridges": 43, "oxygens_on_one_Si": 9, "O_O_bonds": 0}, "structure_from_the_learned_potentials": {"cell_angstrom": [10.5, 10.5, 29.0], "elements": "O O O Si O Si Si Si O O O O O O Si O Si Si O O O O O O Si O Si O O Si Si Si O Si O O O Si Si O O O O O O O O Si O O O Si O Si O O O O O O Si O Si O Si O Si O Si O Si O O O O O O O Hf O O O O O O Hf Hf Hf O Hf O Hf O O Hf O O O O O O O O O O Hf O O Hf O O O O Hf O Hf Hf O O O O Hf O Hf O O Hf O O O Hf Hf O O Hf Hf Hf Hf O Hf Hf O O Hf O O O Pb Ti Ti O Pb O O O O O Ti Pb O O Pb Ti O", "tags": "10100011111111100111100011000101010111110011101110101110000000100111000011211211212212221111122212121121122211221111222221211221111121222221222111111111111111111111", "positions_angstrom": [[4.165, 8.192, 10.926], [4.009, 0.845, 5.669], [1.097, 2.017, 12.208], [4.506, 9.771, 5.784], [3.148, 3.468, 6.137], [2.521, 4.906, 6.733], [3.675, 4.931, 9.653], [8.946, 2.992, 9.186], [5.464, 10.043, 12.244], [0.799, 6.11, 14.151], [8.942, 2.667, 12.469], [9.045, 9.406, 12.521], [2.869, 5.982, 10.519], [9.29, 6.812, 12.325], [5.206, 1.13, 11.979], [4.399, 2.02, 8.029], [7.486, 9.611, 5.976], [3.887, 1.994, 9.584], [6.478, 1.929, 12.56], [2.714, 1.016, 10.163], [6.969, 7.994, 11.472], [7.993, 0.663, 5.834], [10.472, 0.589, 6.219], [8.596, 8.468, 5.561], [5.633, 8.879, 11.111], [6.595, 5.282, 7.19], [9.773, 7.464, 6.117], [3.448, 8.718, 5.073], [9.188, 4.302, 8.247], [2.27, 0.964, 11.747], [3.411, 1.947, 6.732], [10.039, 5.658, 13.213], [0.634, 7.739, 5.228], [10.388, 2.998, 11.76], [2.069, 1.305, 7.39], [1.875, 9.993, 12.127], [2.202, 7.369, 12.465], [8.655, 8.177, 11.61], [5.815, 4.956, 13.81], [7.685, 3.165, 10.27], [2.666, 6.396, 6.025], [0.243, 10.16, 8.614], [9.328, 8.294, 10.104], [3.303, 3.435, 10.047], [6.55, 6.01, 14.899], [9.349, 5.873, 6.044], [5.916, 9.709, 9.751], [2.636, 7.559, 10.92], [1.487, 8.092, 9.851], [8.902, 1.745, 8.113], [3.697, 1.44, 12.587], [9.834, 4.478, 6.758], [5.3, 5.121, 9.692], [7.463, 3.083, 11.919], [10.24, 2.812, 10.156], [1.863, 9.152, 6.913], [10.144, 7.732, 7.694], [6.03, 9.548, 5.203], [9.42, 3.087, 5.953], [0.948, 4.583, 6.907], [9.185, 1.55, 6.512], [3.348, 5.159, 8.09], [5.917, 5.875, 8.403], [7.209, 9.273, 7.538], [2.166, 7.961, 5.799], [5.197, 1.63, 10.444], [0.07, 8.56, 9.081], [6.799, 4.447, 12.578], [1.078, 0.036, 7.274], [4.611, 9.432, 7.382], [5.838, 8.989, 8.336], [5.655, 7.423, 8.725], [0.618, 2.382, 18.34], [5.61, 6.079, 18.333], [1.678, 4.312, 23.875], [5.784, 4.3, 20.289], [8.855, 7.399, 16.447], [4.117, 0.803, 23.924], [9.823, 0.791, 18.743], [8.316, 4.403, 19.771], [1.713, 2.566, 21.918], [8.608, 2.332, 18.2], [1.677, 0.812, 23.871], [6.929, 7.807, 23.875], [0.596, 0.721, 20.315], [5.554, 4.306, 22.401], [0.306, 4.309, 22.399], [8.222, 6.055, 23.499], [8.373, 0.778, 20.167], [7.245, 2.567, 19.784], [5.872, 9.526, 18.306], [1.707, 6.042, 19.782], [5.907, 2.795, 18.247], [4.119, 4.305, 23.925], [5.554, 0.804, 22.402], [9.367, 0.808, 23.927], [2.948, 5.361, 15.344], [1.715, 9.557, 21.917], [8.235, 4.75, 17.12], [9.37, 4.307, 23.925], [4.94, 1.067, 16.436], [0.589, 7.907, 20.191], [9.686, 2.56, 22.109], [0.555, 4.239, 20.183], [0.104, 4.557, 12.152], [8.221, 9.555, 23.5], [9.691, 9.56, 22.111], [4.438, 2.555, 22.112], [7.267, 9.512, 19.745], [3.091, 4.358, 20.179], [6.964, 6.058, 21.916], [9.689, 6.058, 22.106], [3.088, 7.728, 19.725], [4.418, 4.338, 18.706], [5.871, 7.83, 20.272], [9.866, 4.07, 18.279], [8.22, 2.557, 23.502], [4.439, 9.554, 22.109], [6.965, 9.552, 21.918], [6.929, 4.309, 23.872], [1.679, 7.806, 23.869], [4.608, 0.937, 18.403], [1.715, 6.054, 21.913], [9.904, 7.978, 18.081], [8.308, 7.579, 19.441], [4.439, 6.055, 22.109], [0.303, 0.811, 22.402], [5.864, 0.877, 20.128], [3.11, 0.833, 20.025], [2.784, 5.615, 18.012], [2.007, 9.58, 19.843], [1.999, 2.556, 19.818], [9.371, 7.805, 23.922], [8.693, 9.7, 18.191], [0.306, 7.806, 22.397], [5.557, 7.804, 22.402], [2.97, 6.054, 23.497], [2.969, 2.556, 23.5], [4.119, 7.804, 23.926], [7.087, 6.024, 19.82], [2.97, 9.554, 23.499], [6.963, 2.555, 21.919], [6.926, 0.806, 23.872], [4.635, 7.926, 18.44], [3.339, 9.738, 18.183], [5.307, 3.667, 14.678], [2.707, 4.082, 13.01], [0.562, 8.997, 13.594], [2.31, 9.082, 16.682], [1.585, 5.771, 16.456], [9.003, 5.072, 14.31], [5.195, 7.977, 14.567], [4.639, 6.013, 13.326], [3.375, 2.649, 18.246], [2.156, 10.128, 15.389], [3.934, 7.955, 16.48], [0.774, 9.688, 18.14], [8.24, 5.858, 15.762], [6.703, 2.242, 15.974], [1.085, 7.629, 16.641], [0.494, 4.395, 16.553], [3.168, 2.713, 14.82], [2.642, 5.695, 13.498], [0.11, 6.056, 18.463]]}, "structure_after_r2SCAN": {"cell_angstrom": [10.5, 10.5, 29.0], "elements": "O O O Si O Si Si Si O O O O O O Si O Si Si O O O O O O Si O Si O O Si Si Si O Si O O O Si Si O O O O O O O O Si O O O Si O Si O O O O O O Si O Si O Si O Si O Si O Si O O O O O O O Hf O O O O O O Hf Hf Hf O Hf O Hf O O Hf O O O O O O O O O O Hf O O Hf O O O O Hf O Hf Hf O O O O Hf O Hf O O Hf O O O Hf Hf O O Hf Hf Hf Hf O Hf Hf O O Hf O O O Pb Ti Ti O Pb O O O O O Ti Pb O O Pb Ti O", "tags": "10100011111111100111100011000101010111110011101110101110000000100111000011211211212212221111122212121121122211221111222221211221111121222221222111111111111111111111", "positions_angstrom": [[4.173, 8.298, 10.914], [4.009, 0.845, 5.669], [1.126, 2.066, 12.204], [4.506, 9.771, 5.784], [3.148, 3.468, 6.137], [2.521, 4.906, 6.733], [3.728, 4.956, 9.637], [8.958, 2.99, 9.173], [5.551, 10.098, 12.215], [0.883, 6.144, 14.072], [8.957, 2.686, 12.45], [9.003, 9.47, 12.471], [2.979, 6.05, 10.505], [9.328, 6.873, 12.334], [5.216, 1.17, 11.953], [4.399, 2.02, 8.029], [7.486, 9.611, 5.976], [3.903, 2.031, 9.576], [6.456, 2.019, 12.562], [2.719, 1.063, 10.12], [6.978, 8.002, 11.446], [7.993, 0.663, 5.834], [10.472, 0.589, 6.219], [8.596, 8.468, 5.561], [5.667, 8.922, 11.08], [6.654, 5.342, 7.154], [9.773, 7.464, 6.117], [3.448, 8.718, 5.073], [9.188, 4.302, 8.247], [2.261, 0.987, 11.694], [3.411, 1.947, 6.732], [10.086, 5.699, 13.182], [0.634, 7.739, 5.228], [10.405, 3.022, 11.74], [2.069, 1.305, 7.39], [1.779, 10.02, 11.963], [2.189, 7.436, 12.391], [8.661, 8.211, 11.587], [5.904, 5.097, 13.7], [7.695, 3.161, 10.246], [2.666, 6.396, 6.025], [0.243, 10.16, 8.614], [9.356, 8.296, 10.098], [3.344, 3.473, 10.055], [6.658, 6.181, 14.738], [9.349, 5.873, 6.044], [5.954, 9.744, 9.727], [2.66, 7.624, 10.862], [1.518, 8.089, 9.77], [8.902, 1.745, 8.113], [3.694, 1.402, 12.542], [9.834, 4.478, 6.758], [5.357, 5.1, 9.644], [7.488, 3.123, 11.883], [10.254, 2.822, 10.142], [1.863, 9.152, 6.913], [10.144, 7.732, 7.694], [6.03, 9.548, 5.203], [9.42, 3.087, 5.953], [0.948, 4.583, 6.907], [9.185, 1.55, 6.512], [3.348, 5.159, 8.09], [5.975, 5.891, 8.384], [7.209, 9.273, 7.538], [2.166, 7.961, 5.799], [5.221, 1.656, 10.424], [0.082, 8.565, 9.063], [6.888, 4.53, 12.497], [1.078, 0.036, 7.274], [4.611, 9.432, 7.382], [5.838, 8.989, 8.336], [5.655, 7.423, 8.725], [0.801, 2.586, 17.97], [5.743, 6.266, 17.886], [1.899, 4.485, 23.437], [5.996, 4.476, 19.812], [9.04, 7.626, 16.044], [4.338, 0.976, 23.487], [10.002, 1.0, 18.327], [8.559, 4.484, 19.605], [1.934, 2.738, 21.481], [8.788, 2.572, 17.787], [1.898, 0.985, 23.434], [7.15, 7.98, 23.438], [0.799, 0.893, 19.884], [5.775, 4.479, 21.964], [0.527, 4.482, 21.962], [8.444, 6.228, 23.062], [8.572, 0.965, 19.74], [7.423, 2.735, 19.372], [6.086, 9.7, 17.864], [1.949, 6.237, 19.36], [6.084, 2.92, 17.809], [4.34, 4.478, 23.488], [5.775, 0.977, 21.965], [9.588, 0.981, 23.49], [3.031, 5.363, 15.129], [1.936, 9.73, 21.48], [8.253, 5.312, 17.291], [9.591, 4.48, 23.487], [5.052, 1.179, 15.992], [0.783, 8.121, 19.737], [9.907, 2.733, 21.672], [0.785, 4.431, 19.779], [0.115, 4.585, 12.123], [8.442, 9.728, 23.063], [9.912, 9.733, 21.674], [4.659, 2.728, 21.674], [7.472, 9.666, 19.315], [3.321, 4.523, 19.752], [7.185, 6.231, 21.478], [9.91, 6.23, 21.668], [3.287, 7.915, 19.352], [4.607, 4.518, 18.242], [6.094, 7.988, 19.819], [10.034, 4.272, 18.053], [8.441, 2.73, 23.065], [4.66, 9.727, 21.672], [7.186, 9.724, 21.481], [7.15, 4.482, 23.434], [1.9, 7.979, 23.431], [4.801, 1.109, 17.996], [1.936, 6.227, 21.475], [10.129, 8.194, 17.719], [8.525, 7.768, 19.047], [4.66, 6.228, 21.672], [0.524, 0.984, 21.964], [6.059, 1.029, 19.709], [3.325, 1.029, 19.592], [2.933, 5.78, 17.624], [2.199, 9.779, 19.422], [2.221, 2.744, 19.391], [9.592, 7.978, 23.484], [8.904, 9.886, 17.78], [0.527, 7.979, 21.959], [5.778, 7.977, 21.965], [3.191, 6.227, 23.06], [3.19, 2.73, 23.063], [4.34, 7.977, 23.488], [7.35, 6.129, 19.277], [3.192, 9.726, 23.062], [7.184, 2.728, 21.482], [7.147, 0.979, 23.434], [4.832, 8.106, 18.076], [3.546, 9.901, 17.796], [5.399, 3.845, 14.606], [2.846, 4.136, 12.808], [0.541, 9.071, 13.501], [2.502, 9.258, 16.302], [1.587, 5.905, 16.103], [9.059, 5.115, 14.297], [5.39, 8.168, 14.312], [4.74, 6.125, 13.167], [3.552, 2.822, 17.781], [2.343, 10.314, 15.011], [4.086, 8.106, 16.115], [0.978, 9.905, 17.715], [8.308, 6.072, 15.653], [6.845, 2.297, 15.532], [1.264, 7.822, 16.286], [0.456, 4.55, 16.236], [3.218, 2.782, 14.723], [2.77, 5.744, 13.31], [0.33, 6.249, 18.07]]}, "run_times": ["melt and quench of 2 cells with the learned potential PET-MAD, 64 runs (164 atoms): 3,334 to 6,077 s each on 4 vCPUs (AMD EPYC).", "r²SCAN relaxation, 127 runs (164 atoms): 115 to 1,108 s each on 16 vCPUs (AMD EPYC, Intel Xeon).", "HSE06 single point, 4 runs (164 atoms): 477 to 693 s each on 16 vCPUs (AMD EPYC)."]}